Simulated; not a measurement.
{"material": "amorphous Ba₃₉Al₃₅Si₂₆ oxide", "family": "silicate glasses and oxynitrides", "design": {"base": "Al", "second": "Si", "second_percent": 26, "third": "Ba", "third_percent": 39, "fourth": null, "fourth_percent": 0, "nitrogen": 0}, "nominal_atomic_percent": {"Al": 14.37, "Ba": 16.02, "O": 58.93, "Si": 10.68}, "method": "One cell of this glass, which learned potentials quenched from the melt and DFT then relaxed. One cell's values scatter about the glass's. Springs kept the hot anions from pairing. So fast a quench leaves more disorder than a real glass has, and the composition may really crystallise or unmix. VASP then calculated the cells in r²SCAN+rVV10 at one k-point, without spin. A cell counts as relaxed if no force is over 0.15 eV/Å. A learned potential proposes how the ions follow a strain or a field, and directions in which it slides are pinned. That can leave one cell's modulus a fifth too high. The moduli are Voigt's averages, an upper bound. Neighbours are counted within 1.32 times the cation's usual distance to its three nearest anions, and their means are over the cations. The mean bond length averages each kind of bond's median. The formation energy is from the elements' crystals and molecules, whose runs had their own cutoff and k-meshes, with no correction. The electrons' responses are plain r²SCAN's. The spectrum is of independent electrons on a finer mesh, with the empty bands raised by HSE06's shift. Tauc's line is fitted where α is 30,000 to 200,000 per cm, and no gap is given where it ends well below the cells' lowest transitions. The index is at 633 nm, from ε∞ in a finite field, with that spectrum's dispersion.", "check_against_measurements": {"summary": "Against measurements on dense films and bulk glasses of oxides and oxynitrides, this method's mean error, and its root-mean-square error in a change, were: density 1% low and 5% (45 cases); Young's modulus 18% low and 21% (29 cases); index 1% high and 3% (34 cases); dielectric constant κ 3% low and 37% (76 cases); Tauc gap 13% low and 23% (31 cases, and 1 with no value). Over amorphous materials of all sorts, they were 1% high and 2% for 50 bond lengths, and 1% high and 13% for 53 coordination numbers. No formation energy or thermal conductivity was compared.", "properties": {"density": {"bar": "met", "least_change_taken_as_resolved": "12%"}, "Young's modulus": {"bar": "missed, with an error in a change of 21% (23% among films), against a bar of 11% and 64% for predicting no change", "least_change_taken_as_resolved": "26%"}, "refractive index": {"bar": "missed, with an error in a change of 4.1% among films, against a bar of 3.5% and 19% for predicting no change", "least_change_taken_as_resolved": "7%"}, "dielectric constant κ": {"bar": "missed, with an error in a change of 37% (45% among films), against a bar of 15% and 90% for predicting no change", "least_change_taken_as_resolved": "57%"}, "Tauc gap": {"bar": "missed, with an error in a change of 23%, against a bar of 9% and 39% for predicting no change", "least_change_taken_as_resolved": "26%"}, "mean bond length": {"bar": "missed, with an error in a change of 2.7% among films, against a bar of 2% and 22% for predicting no change", "least_change_taken_as_resolved": "4%"}, "mean coordination number": {"bar": "missed, with an error in a change of 13% (15% among films), against a bar of 10% and 69% for predicting no change", "least_change_taken_as_resolved": "17%"}}}, "atoms_in_the_cell": {"Al": 14, "Ba": 15, "O": 56, "Si": 10}, "density_g_per_cm3": 3.877, "youngs_modulus_gpa": 52.172, "mean_coordination": 5.385, "mean_bond_length_angstrom": 2.306, "formation_energy_ev_per_atom": -3.205, "bulk_modulus_gpa": 39.755, "shear_modulus_gpa": 20.359, "failures": [], "structure_from_the_learned_potential": {"cubic_cell_side_angstrom": 11.675, "positions_angstrom": {"Al": [[10.44, 7.255, 11.526], [8.908, 4.806, 1.671], [3.935, 5.697, 1.43], [3.669, 0.209, 2.428], [8.705, 9.305, 4.828], [3.977, 3.297, 3.081], [9.041, 2.477, 3.897], [1.478, 6.434, 9.883], [3.093, 10.396, 5.437], [6.427, 2.544, 8.588], [11.495, 3.252, 2.22], [9.983, 7.74, 2.238], [0.057, 6.789, 4.439], [0.807, 5.921, 1.384]], "Ba": [[1.144, 1.044, 4.362], [3.131, 3.059, 10.877], [1.635, 9.233, 1.464], [6.746, 2.166, 0.82], [3.518, 7.194, 4.442], [10.453, 3.092, 10.472], [0.984, 11.287, 9.243], [10.72, 3.982, 6.381], [9.249, 0.235, 6.666], [6.014, 9.308, 7.497], [9.67, 11.117, 1.713], [6.07, 0.743, 4.395], [3.466, 3.819, 7.563], [5.651, 10.535, 11.025], [6.948, 5.628, 10.284]], "O": [[0.852, 8.284, 4.685], [3.666, 3.963, 1.506], [0.248, 11.032, 0.181], [10.518, 8.679, 0.847], [7.651, 10.61, 5.248], [8.029, 1.901, 8.952], [10.131, 0.451, 9.214], [5.125, 5.997, 2.726], [6.171, 5.195, 5.034], [10.335, 1.88, 4.915], [9.072, 8.787, 3.214], [3.996, 9.011, 5.915], [3.219, 10.66, 3.66], [1.01, 1.663, 10.959], [2.801, 7.549, 9.998], [10.285, 4.928, 8.676], [3.725, 0.13, 6.279], [0.215, 7.09, 8.852], [5.221, 0.16, 1.677], [1.515, 3.245, 5.999], [0.474, 6.711, 11.484], [3.352, 4.321, 4.413], [8.243, 0.42, 11.225], [2.855, 1.466, 8.459], [8.153, 1.375, 2.927], [2.344, 0.396, 1.279], [0.976, 3.59, 3.463], [9.632, 7.321, 7.577], [10.195, 6.443, 5.145], [9.52, 6.98, 10.112], [7.977, 7.93, 5.675], [2.01, 4.831, 9.482], [7.658, 5.213, 2.8], [1.277, 10.517, 5.833], [11.626, 1.564, 1.728], [7.957, 3.155, 5.225], [5.656, 3.272, 9.963], [9.478, 6.405, 1.162], [6.436, 3.88, 7.36], [0.196, 4.35, 0.959], [7.702, 10.938, 8.846], [8.448, 4.046, 0.195], [5.738, 3.431, 3.174], [4.008, 8.801, 0.288], [8.307, 5.406, 6.52], [1.208, 5.663, 5.078], [11.487, 6.781, 2.692], [4.529, 6.171, 11.536], [0.068, 10.482, 3.427], [10.344, 9.71, 5.546], [3.579, 1.672, 3.416], [4.287, 10.929, 8.8], [2.402, 6.426, 1.899], [9.855, 3.68, 2.759], [5.508, 7.96, 9.889], [5.407, 1.45, 7.673]], "Si": [[4.049, 0.535, 7.85], [0.165, 9.754, 4.86], [4.194, 7.662, 10.823], [10.384, 6.534, 8.789], [9.008, 6.834, 6.181], [7.183, 4.348, 6.015], [1.773, 4.184, 4.725], [8.528, 0.415, 9.624], [6.21, 4.98, 3.39], [0.899, 0.761, 0.614]]}}, "structure_relaxed_by_dft": {"cubic_cell_side_angstrom": 11.568, "positions_angstrom": {"Al": [[10.368, 7.316, 11.432], [8.823, 4.794, 1.699], [3.923, 5.638, 1.392], [3.697, 0.134, 2.441], [8.588, 9.18, 4.765], [4.034, 3.259, 3.034], [9.031, 2.528, 3.995], [1.162, 6.128, 9.568], [3.049, 10.284, 5.455], [6.387, 2.522, 8.516], [11.421, 3.252, 2.235], [9.91, 7.621, 2.266], [0.156, 6.733, 4.426], [0.804, 5.87, 1.318]], "Ba": [[1.202, 1.089, 4.401], [2.986, 3.173, 10.709], [1.631, 9.18, 1.546], [6.651, 2.072, 0.821], [3.591, 7.176, 4.424], [10.378, 3.083, 10.445], [1.039, 11.208, 9.181], [10.976, 4.122, 6.887], [9.243, 0.287, 6.577], [6.111, 9.187, 7.384], [9.571, 11.026, 1.717], [6.07, 0.811, 4.518], [3.536, 3.944, 7.494], [5.565, 10.236, 10.868], [6.972, 5.485, 10.101]], "O": [[0.908, 8.278, 4.484], [3.671, 3.904, 1.47], [0.252, 10.922, 0.194], [10.619, 8.596, 0.992], [7.559, 10.458, 5.299], [7.988, 1.911, 8.879], [10.108, 0.498, 9.097], [5.137, 5.992, 2.656], [6.1, 5.142, 5.042], [10.345, 2.14, 5.091], [8.96, 8.719, 3.14], [3.966, 8.928, 5.973], [3.195, 10.495, 3.67], [1.06, 1.632, 10.891], [2.798, 6.732, 9.457], [9.585, 5.133, 8.979], [3.639, 0.181, 6.211], [11.527, 6.915, 8.543], [5.184, 11.52, 1.589], [1.654, 3.238, 5.968], [0.433, 6.595, 11.244], [3.44, 4.299, 4.357], [8.255, 0.452, 11.144], [2.906, 1.59, 8.383], [8.213, 1.333, 3.045], [2.328, 0.368, 1.362], [1.067, 3.6, 3.42], [9.083, 7.347, 7.559], [10.293, 6.495, 5.324], [9.381, 7.528, 10.065], [7.828, 7.71, 5.4], [1.225, 4.437, 9.13], [7.701, 5.319, 2.919], [1.237, 10.413, 5.857], [11.523, 1.566, 1.749], [7.712, 2.96, 5.224], [5.54, 3.163, 9.89], [9.395, 6.37, 1.084], [6.426, 3.969, 7.415], [0.258, 4.277, 0.915], [7.676, 10.837, 8.783], [8.294, 3.977, 0.284], [5.793, 3.454, 3.082], [3.541, 8.604, 11.295], [8.411, 5.2, 6.288], [1.347, 5.666, 5.09], [11.363, 6.583, 2.706], [4.457, 6.039, 11.359], [0.013, 10.54, 3.472], [10.226, 9.532, 5.507], [3.699, 1.622, 3.392], [4.314, 10.913, 8.711], [2.392, 6.387, 1.837], [9.793, 3.691, 2.77], [5.372, 7.685, 9.554], [5.418, 1.505, 7.458]], "Si": [[4.052, 0.613, 7.75], [0.148, 9.691, 4.833], [4.008, 7.339, 10.391], [9.937, 6.703, 8.784], [8.886, 6.734, 6.072], [7.132, 4.26, 5.99], [1.859, 4.179, 4.686], [8.508, 0.431, 9.541], [6.218, 5.003, 3.384], [0.909, 0.745, 0.659]]}}, "run_times": ["melt and quench on the learned potential PET-MAD-S 1.6 (with VASP's single points, to correct its pressure), 6 runs (95 to 100 atoms): 5,259 to 7,315 s each on 4 vCPUs (AMD EPYC).", "r²SCAN+rVV10 relaxation in VASP, 6 runs (95 to 100 atoms): 296 to 1,931 s each on 16 vCPUs (AMD EPYC).", "r²SCAN response to a field in VASP, 4 runs (95 to 100 atoms): 1,229 to 2,161 s each on 16 vCPUs (AMD EPYC).", "r²SCAN+rVV10 force constants in VASP, 4 runs (95 to 100 atoms): 548 to 1,442 s each on 16 vCPUs (AMD EPYC).", "r²SCAN+rVV10 elastic constants in VASP, 6 runs (95 to 100 atoms): 780 to 2,576 s each on 16 vCPUs (AMD EPYC, Intel Xeon).", "HSE06 levels in VASP, 4 runs (95 to 100 atoms): 224 to 350 s each on 16 vCPUs (AMD EPYC, Intel Xeon).", "r²SCAN optical spectrum in VASP, 4 runs (95 to 100 atoms): 326 to 1,213 s each on 16 vCPUs (AMD EPYC, Intel Xeon)."]}